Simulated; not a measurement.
{"material": "AlAs/Zn₀.₁₈₇₅Mg₀.₈₁₂₅S on Ge(110)", "family": "junctions between semiconductors of different families", "design": {"substrate": "Ge", "face": "110", "first": "AlAs", "second": "Zn0.1875Mg0.8125S"}, "junction": "AlAs/Zn₀.₁₈₇₅Mg₀.₈₁₂₅S on Ge(110)", "substrate": "Ge", "face": "110", "method": "VASP. Each layer is strained to the substrate's lattice and relaxed in r²SCAN+rVV10. Its band edges are HSE06's, plus the shift that spin–orbit coupling gives the valence edge in r²SCAN. A superlattice of the two, relaxed in r²SCAN, lines them up. An alloy's conduction edge is the centre of its lowest unfolded valley. Its valence edge comes from the centre of its cell's three top levels, split again by the standard three-band formula, with its parents' calculated splitting under this strain and the cell's own strength of spin–orbit coupling.", "check_against_measurements": {"summary": "Against 14 measured junctions between families, the barrier for holes missed by 0.38 eV on average and by up to 0.75. Ten have germanium or its tin alloy as one side, six of them from one laboratory, and all ten steps came out too large in size. Only two join a III–V to a II–VI, and both came out about 0.2 eV too small. The other two, with silicon and copper chloride, came out 0.6 eV too small, and silicon-rich layers were left out of these rules after that was seen. Ten were measured on (001), where the offset depends on the interface's make-up, and all were calculated on (110). Barriers for electrons missed by 0.34 on average, their changes were no better than predicting none, and the gaps weren't scored.", "properties": {"barrier for holes": {"bar": "missed, with values 0.38 eV off on average against a bar of 0.34, though its error in a change is 0.17 where predicting no change has 0.49", "least_change_taken_as_resolved": "0.65 eV"}}, "failed": {"barrier for electrons": "an error in a change of 0.34 eV, against a bar of 0.17 and 0.33 for predicting no change"}}, "limits": "The atoms are at rest and the interfaces abrupt. Each layer is taken as coherent and uniform, whether or not it could be grown so. This method's gaps are mostly too small, by up to about 0.3 eV in cubic III–V compounds, 0.5 in cubic II–VI ones and 0.9 in ZnO, so it can close a narrow gap that is really open. Real interfaces between families mix and dope each other, which is left out. Against the centre of the top levels in cells of 256 atoms, in r²SCAN without spin–orbit coupling, an alloy's valence edge was mostly within 0.04 eV, but up to 0.12 too low in alloys of very unlike anions, whose highest, partly localised level lay up to 0.18 above it. The small cell also mixes the valleys, so the conduction edge can lie 0.3 eV above the cell's lowest level, and is then uncertain by about 0.1.", "definition": "A barrier is the step in energy that a carrier meets in passing from the first layer into the second, as the mean of the superlattice's two interfaces. For electrons it is the second layer's conduction edge less the first's, and for holes the first layer's valence edge less the second's.", "barriers_eV": {"HSE06": {"electrons": 0.122, "holes": 1.935}, "HSE06 with spin–orbit coupling": {"electrons": 0.122, "holes": 2.021}}, "alignment_as_calculated": "of type I, with both carriers in the first layer, though its smaller barrier is near enough to zero for the method's error to change the type", "first_layer": {"material": "AlAs", "cell": "four atoms", "unstrained_a_by_Vegards_law_A": 5.665, "mean_strain_in_plane_percent": -0.26, "strain_along_growth_axis_percent": 0.2, "mean_tensile_stress_in_plane_GPa": -0.5, "mean_bond_lengths_A": {"Al–As": 2.45}, "band_gap_eV": {"HSE06": 2.061, "HSE06 with spin–orbit coupling": 1.967}, "HSE06_valleys_above_conduction_edge_eV": {"X": [0.01, 0.01, 0.0], "Δ": [0.16, 0.16, 0.15], "L": [0.87, 0.87, 0.82, 0.82], "Γ": [0.86]}, "r2SCAN_splitting_of_top_two_valence_bands_eV": 0.021, "structure_before_relaxing": {"cell_A": [[3.995, 0.0, 0.0], [0.0, 5.65, 0.0], [0.0, 0.0, 4.012]], "symbols": ["Al", "As", "Al", "As"], "positions_A": [[0.0, 0.0, 1.003], [0.0, 1.412, 3.009], [1.998, 2.825, 3.009], [1.998, 4.238, 1.003]]}, "structure_after_relaxing": {"cell_A": [[3.995, 0.0, 0.0], [0.0, 5.65, 0.0], [0.0, 0.0, 4.014]], "symbols": ["Al", "As", "Al", "As"], "positions_A": [[0.0, 0.002, 1.003], [-0.0, 1.411, 3.01], [1.998, 2.827, 3.01], [1.998, 4.236, 1.003]]}}, "second_layer": {"material": "Zn0.1875Mg0.8125S", "cell": "one special quasirandom structure of 32 atoms", "unstrained_a_by_Vegards_law_A": 5.595, "mean_strain_in_plane_percent": 0.98, "strain_along_growth_axis_percent": -0.72, "mean_tensile_stress_in_plane_GPa": 1.1, "mean_bond_lengths_A": {"Mg–S": 2.449, "Zn–S": 2.365}, "band_gap_eV": {"HSE06": 4.118, "HSE06 with spin–orbit coupling": 4.11}, "HSE06_valleys_above_conduction_edge_eV": {"Γ": [0.0], "X": [0.55, 0.55, 0.53], "Δ": [0.74, 0.74, 0.72], "L": [1.6, 1.6, 1.69, 1.69]}, "splitting_of_top_two_valence_bands_from_its_parents_under_this_strain_eV": 0.075, "small_cells_own_highest_level_above_the_valence_edge_eV": -0.008, "structure_before_relaxing": {"cell_A": [[7.99, 0.0, 0.0], [0.0, 11.3, 0.0], [0.0, 0.0, 7.866]], "symbols": ["Zn", "S", "Mg", "S", "Mg", "S", "Mg", "S", "Zn", "S", "Mg", "S", "Mg", "S", "Mg", "S", "Mg", "S", "Mg", "S", "Mg", "S", "Mg", "S", "Zn", "S", "Mg", "S", "Mg", "S", "Mg", "S"], "positions_A": [[0.0, 0.0, 0.983], [0.0, 1.412, 2.95], [1.998, 2.825, 2.95], [1.998, 4.238, 0.983], [0.0, 0.0, 4.916], [0.0, 1.412, 6.883], [1.998, 2.825, 6.883], [1.998, 4.238, 4.916], [0.0, 5.65, 0.983], [0.0, 7.062, 2.95], [1.998, 8.475, 2.95], [1.998, 9.888, 0.983], [0.0, 5.65, 4.916], [0.0, 7.062, 6.883], [1.998, 8.475, 6.883], [1.998, 9.888, 4.916], [3.995, 0.0, 0.983], [3.995, 1.412, 2.95], [5.993, 2.825, 2.95], [5.993, 4.238, 0.983], [3.995, 0.0, 4.916], [3.995, 1.412, 6.883], [5.993, 2.825, 6.883], [5.993, 4.238, 4.916], [3.995, 5.65, 0.983], [3.995, 7.062, 2.95], [5.993, 8.475, 2.95], [5.993, 9.888, 0.983], [3.995, 5.65, 4.916], [3.995, 7.062, 6.883], [5.993, 8.475, 6.883], [5.993, 9.888, 4.916]]}, "structure_after_relaxing": {"cell_A": [[7.99, 0.0, 0.0], [0.0, 11.3, 0.0], [0.0, 0.0, 7.855]], "symbols": ["Zn", "S", "Mg", "S", "Mg", "S", "Mg", "S", "Zn", "S", "Mg", "S", "Mg", "S", "Mg", "S", "Mg", "S", "Mg", "S", "Mg", "S", "Mg", "S", "Zn", "S", "Mg", "S", "Mg", "S", "Mg", "S"], "positions_A": [[0.0, 0.001, 0.982], [-0.0, 1.392, 2.887], [1.993, 2.843, 2.91], [1.997, 4.354, 0.982], [-0.0, -0.018, 4.91], [0.0, 1.392, 6.932], [1.993, 2.843, 6.909], [1.992, 4.231, 4.91], [-0.0, 5.653, 0.982], [0.0, 7.018, 2.894], [1.993, 8.445, 2.91], [1.94, 9.944, 0.982], [-0.0, 5.631, 4.91], [-0.0, 7.018, 6.925], [1.993, 8.445, 6.909], [2.0, 9.855, 4.91], [3.995, -0.008, 0.982], [3.995, 1.437, 2.939], [5.998, 2.843, 2.91], [5.993, 4.354, 0.982], [3.995, -0.015, 4.91], [3.995, 1.437, 6.88], [5.998, 2.843, 6.909], [5.998, 4.231, 4.91], [3.995, 5.651, 0.982], [3.995, 7.029, 2.888], [5.998, 8.445, 2.91], [6.051, 9.944, 0.982], [3.995, 5.632, 4.91], [3.995, 7.029, 6.931], [5.997, 8.444, 6.909], [5.99, 9.855, 4.91]]}}, "superlattice_before_relaxing": {"cell_A": [[7.99, 0.0, 0.0], [0.0, 11.3, 0.0], [0.0, 0.0, 31.766]], "symbols": ["Al", "As", "Al", "As", "Al", "As", "Al", "As", "Al", "As", "Al", "As", "Al", "As", "Al", "As", "Al", "As", "Al", "As", "Al", "As", "Al", "As", "Al", "As", "Al", "As", "Al", "As", "Al", "As", "Al", "As", "Al", "As", "Al", "As", "Al", "As", "Al", "As", "Al", "As", "Al", "As", "Al", "As", "Al", "As", "Al", "As", "Al", "As", "Al", "As", "Al", "As", "Al", "As", "Al", "As", "Al", "As", "Zn", "S", "Mg", "S", "Mg", "S", "Mg", "S", "Zn", "S", "Mg", "S", "Mg", "S", "Mg", "S", "Mg", "S", "Mg", "S", "Mg", "S", "Mg", "S", "Zn", "S", "Mg", "S", "Mg", "S", "Mg", "S", "Zn", "S", "Mg", "S", "Mg", "S", "Mg", "S", "Zn", "S", "Mg", "S", "Mg", "S", "Mg", "S", "Mg", "S", "Mg", "S", "Mg", "S", "Mg", "S", "Zn", "S", "Mg", "S", "Mg", "S", "Mg", "S"], "positions_A": [[7.99, 0.002, 1.003], [7.99, 1.411, 3.01], [1.998, 2.827, 3.01], [1.998, 4.236, 1.003], [7.99, 0.002, 5.017], [7.99, 1.411, 7.024], [1.998, 2.827, 7.024], [1.998, 4.236, 5.017], [7.99, 0.002, 9.031], [7.99, 1.411, 11.038], [1.998, 2.827, 11.038], [1.998, 4.236, 9.031], [7.99, 0.002, 13.045], [7.99, 1.411, 15.052], [1.998, 2.827, 15.052], [1.998, 4.236, 13.045], [7.99, 5.652, 1.003], [7.99, 7.061, 3.01], [1.998, 8.477, 3.01], [1.998, 9.886, 1.003], [7.99, 5.652, 5.017], [7.99, 7.061, 7.024], [1.998, 8.477, 7.024], [1.998, 9.886, 5.017], [7.99, 5.652, 9.031], [7.99, 7.061, 11.038], [1.998, 8.477, 11.038], [1.998, 9.886, 9.031], [7.99, 5.652, 13.045], [7.99, 7.061, 15.052], [1.998, 8.477, 15.052], [1.998, 9.886, 13.045], [3.995, 0.002, 1.003], [3.995, 1.411, 3.01], [5.993, 2.827, 3.01], [5.993, 4.236, 1.003], [3.995, 0.002, 5.017], [3.995, 1.411, 7.024], [5.993, 2.827, 7.024], [5.993, 4.236, 5.017], [3.995, 0.002, 9.031], [3.995, 1.411, 11.038], [5.993, 2.827, 11.038], [5.993, 4.236, 9.031], [3.995, 0.002, 13.045], [3.995, 1.411, 15.052], [5.993, 2.827, 15.052], [5.993, 4.236, 13.045], [3.995, 5.652, 1.003], [3.995, 7.061, 3.01], [5.993, 8.477, 3.01], [5.993, 9.886, 1.003], [3.995, 5.652, 5.017], [3.995, 7.061, 7.024], [5.993, 8.477, 7.024], [5.993, 9.886, 5.017], [3.995, 5.652, 9.031], [3.995, 7.061, 11.038], [5.993, 8.477, 11.038], [5.993, 9.886, 9.031], [3.995, 5.652, 13.045], [3.995, 7.061, 15.052], [5.993, 8.477, 15.052], [5.993, 9.886, 13.045], [0.0, 0.001, 17.037], [7.99, 1.392, 18.942], [1.993, 2.843, 18.966], [1.997, 4.354, 17.037], [0.0, 11.282, 20.965], [0.0, 1.392, 22.988], [1.993, 2.843, 22.964], [1.992, 4.231, 20.965], [0.0, 5.653, 17.037], [0.0, 7.018, 18.95], [1.993, 8.445, 18.965], [1.94, 9.944, 17.037], [7.99, 5.631, 20.965], [7.99, 7.018, 22.98], [1.993, 8.445, 22.965], [2.0, 9.855, 20.965], [3.995, 11.292, 17.037], [3.995, 1.437, 18.995], [5.998, 2.843, 18.966], [5.993, 4.354, 17.037], [3.995, 11.285, 20.965], [3.995, 1.437, 22.935], [5.998, 2.843, 22.964], [5.998, 4.231, 20.965], [3.995, 5.651, 17.037], [3.995, 7.029, 18.943], [5.998, 8.445, 18.965], [6.051, 9.944, 17.037], [3.995, 5.632, 20.965], [3.995, 7.029, 22.987], [5.997, 8.444, 22.965], [5.99, 9.855, 20.965], [0.0, 0.001, 24.893], [7.99, 1.392, 26.798], [1.993, 2.843, 26.821], [1.997, 4.354, 24.893], [0.0, 11.282, 28.82], [0.0, 1.392, 30.843], [1.993, 2.843, 30.82], [1.992, 4.231, 28.82], [0.0, 5.653, 24.893], [0.0, 7.018, 26.805], [1.993, 8.445, 26.82], [1.94, 9.944, 24.893], [7.99, 5.631, 28.82], [7.99, 7.018, 30.836], [1.993, 8.445, 30.82], [2.0, 9.855, 28.82], [3.995, 11.292, 24.893], [3.995, 1.437, 26.85], [5.998, 2.843, 26.821], [5.993, 4.354, 24.893], [3.995, 11.285, 28.82], [3.995, 1.437, 30.79], [5.998, 2.843, 30.82], [5.998, 4.231, 28.82], [3.995, 5.651, 24.893], [3.995, 7.029, 26.799], [5.998, 8.445, 26.82], [6.051, 9.944, 24.893], [3.995, 5.632, 28.82], [3.995, 7.029, 30.842], [5.997, 8.444, 30.82], [5.99, 9.855, 28.82]]}, "superlattice_after_relaxing": {"cell_A": [[7.99, 0.0, 0.0], [0.0, 11.3, 0.0], [0.0, 0.0, 31.766]], "symbols": ["Al", "As", "Al", "As", "Al", "As", "Al", "As", "Al", "As", "Al", "As", "Al", "As", "Al", "As", "Al", "As", "Al", "As", "Al", "As", "Al", "As", "Al", "As", "Al", "As", "Al", "As", "Al", "As", "Al", "As", "Al", "As", "Al", "As", "Al", "As", "Al", "As", "Al", "As", "Al", "As", "Al", "As", "Al", "As", "Al", "As", "Al", "As", "Al", "As", "Al", "As", "Al", "As", "Al", "As", "Al", "As", "Zn", "S", "Mg", "S", "Mg", "S", "Mg", "S", "Zn", "S", "Mg", "S", "Mg", "S", "Mg", "S", "Mg", "S", "Mg", "S", "Mg", "S", "Mg", "S", "Zn", "S", "Mg", "S", "Mg", "S", "Mg", "S", "Zn", "S", "Mg", "S", "Mg", "S", "Mg", "S", "Zn", "S", "Mg", "S", "Mg", "S", "Mg", "S", "Mg", "S", "Mg", "S", "Mg", "S", "Mg", "S", "Zn", "S", "Mg", "S", "Mg", "S", "Mg", "S"], "positions_A": [[7.99, 0.074, 1.057], [7.99, 1.566, 3.008], [1.997, 2.99, 3.045], [1.997, 4.35, 1.029], [7.99, 0.154, 5.024], [7.99, 1.561, 7.038], [1.997, 2.978, 7.057], [1.997, 4.387, 5.056], [7.99, 0.153, 9.046], [7.99, 1.557, 11.057], [2.0, 2.973, 11.069], [1.997, 4.386, 9.065], [7.99, 0.161, 13.074], [7.99, 1.539, 15.095], [2.0, 2.947, 15.051], [1.995, 4.391, 13.074], [7.99, 5.726, 1.062], [7.99, 7.216, 3.011], [1.997, 8.639, 3.045], [1.998, 10.0, 1.03], [7.99, 5.803, 5.024], [7.99, 7.21, 7.035], [1.997, 8.627, 7.058], [1.998, 10.036, 5.056], [7.99, 5.804, 9.043], [7.99, 7.221, 11.044], [1.999, 8.634, 11.074], [1.998, 10.037, 9.064], [7.99, 5.806, 13.039], [7.99, 7.148, 15.072], [1.982, 8.561, 15.055], [2.0, 10.037, 13.096], [3.995, 0.075, 1.069], [3.995, 1.568, 3.013], [5.993, 2.99, 3.045], [5.993, 4.35, 1.03], [3.995, 0.154, 5.025], [3.995, 1.563, 7.035], [5.993, 2.978, 7.057], [5.993, 4.387, 5.056], [3.995, 0.152, 9.038], [3.995, 1.554, 11.044], [5.991, 2.973, 11.069], [5.993, 4.386, 9.065], [3.995, 0.176, 13.068], [3.995, 1.565, 15.067], [5.99, 2.947, 15.051], [5.995, 4.391, 13.074], [3.995, 5.725, 1.058], [3.995, 7.216, 3.009], [5.993, 8.639, 3.045], [5.992, 10.0, 1.03], [3.995, 5.804, 5.024], [3.995, 7.21, 7.038], [5.993, 8.627, 7.058], [5.993, 10.036, 5.056], [3.995, 5.803, 9.047], [3.995, 7.214, 11.054], [5.991, 8.634, 11.074], [5.993, 10.037, 9.064], [3.995, 5.812, 13.063], [3.995, 7.177, 15.094], [6.008, 8.561, 15.055], [5.99, 10.037, 13.096], [-0.0, -0.013, 16.954], [7.99, 1.246, 18.959], [1.989, 2.679, 18.912], [1.999, 4.242, 16.98], [-0.0, 11.124, 20.954], [0.0, 1.238, 22.969], [1.989, 2.683, 22.924], [1.994, 4.07, 20.92], [-0.0, 5.619, 16.945], [-0.0, 6.863, 18.958], [1.982, 8.283, 18.927], [1.928, 9.83, 16.995], [7.99, 5.466, 20.954], [7.99, 6.863, 22.964], [1.984, 8.297, 22.925], [1.999, 9.705, 20.923], [3.995, 11.207, 17.009], [3.995, 1.286, 19.009], [6.001, 2.679, 18.912], [5.991, 4.242, 16.98], [3.995, 11.133, 20.964], [3.995, 1.283, 22.933], [6.001, 2.683, 22.924], [5.996, 4.07, 20.92], [3.995, 5.628, 16.954], [3.995, 6.89, 18.959], [6.009, 8.283, 18.927], [6.062, 9.83, 16.995], [3.995, 5.474, 20.954], [3.995, 6.887, 22.968], [6.006, 8.297, 22.925], [5.991, 9.705, 20.923], [0.0, -0.149, 24.875], [7.99, 1.237, 26.788], [1.99, 2.68, 26.793], [1.999, 4.192, 24.863], [0.0, 11.111, 28.794], [0.0, 1.262, 30.81], [1.996, 2.717, 30.821], [1.995, 4.069, 28.79], [0.0, 5.498, 24.88], [0.0, 6.853, 26.807], [1.983, 8.286, 26.784], [1.942, 9.791, 24.862], [7.99, 5.463, 28.826], [7.99, 6.926, 30.824], [1.999, 8.374, 30.817], [1.998, 9.707, 28.769], [3.995, 11.148, 24.895], [3.995, 1.28, 26.868], [6.001, 2.68, 26.793], [5.991, 4.192, 24.863], [3.995, 11.114, 28.831], [3.995, 1.268, 30.832], [5.994, 2.717, 30.821], [5.996, 4.069, 28.79], [3.995, 5.506, 24.876], [3.995, 6.879, 26.794], [6.008, 8.286, 26.784], [6.048, 9.791, 24.862], [3.995, 5.465, 28.806], [3.995, 6.92, 30.816], [5.992, 8.374, 30.817], [5.992, 9.707, 28.769]]}, "run_times": ["r²SCAN+rVV10 relaxation of a strained layer in VASP, 2 runs (4 to 32 atoms): 62 to 1,855 s each on 16 vCPUs (Intel Xeon).", "r²SCAN and HSE06 levels of a strained layer in VASP, 2 runs (4 to 32 atoms): 31 to 851 s each on 16 vCPUs (Intel Xeon).", "r²SCAN levels of a strained layer, without and with spin–orbit coupling, in VASP, 2 runs (4 to 32 atoms): 34 to 337 s each on 16 vCPUs (AMD EPYC, Intel Xeon).", "r²SCAN relaxation of the superlattice in VASP (128 atoms): 1,315 s on 60 vCPUs (Intel Xeon)."]}